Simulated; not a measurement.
{"property": "formation energy and charge levels of a defect in a 2D semiconductor or insulator", "host": "monolayer GeSe (puckered)", "formula": "GeSe", "defect": "Si on a site of Ge", "symbol": "Si_Ge", "series": ["Atoms on a site of Ge, in monolayer GeSe, with what is put in changing", "Monolayers with Si on the site of a cation, with the host changing"], "method": "Plane-wave PAW DFT in our DFT code, on a free-standing monolayer that repeats only in its plane, with no symmetry and no vibrations. r²SCAN+rVV10 made 102 rough relaxations in a cell of 48 sites at one k-point, from different sites, remade bonds, random moves and net spins, and from the lowest neutral shapes among 120 relaxations in the learned potential PET-MAD and in another. r²SCAN+rVV10 relaxed the lowest few at each charge in the main cell of 100 sites at Γ, and HSE06, which has no dispersion here, relaxed the lowest few of those, and each charge's shape at the next. r²SCAN+rVV10 also tried HSE06's lowest. rev-vdW-DF2 relaxed only r²SCAN+rVV10's lowest, or failing that HSE06's. Each of these three functionals has its own lattice, which is held. Forces were brought under 0.025 eV/Å. The charges from −2 to +2 were tried. The screened hybrid is a single point on HSE06's structure. It is r²SCAN with a share of exact exchange that follows the sheet's calculated screening, from 8% at short range to 100% at long range. Spin–orbit coupling is only in the values that name it, which are single points with any moment along the normal. Each listed charge's lowest state in the main cell was tested by our DFT code's search for lower electronic states. A charged cell is corrected to a lone defect by our own form of the dielectric-slab correction (after Komsa and others, Phys. Rev. X 4, 031044), with r²SCAN+rVV10's static polarisabilities and the far atoms' potentials.", "lab_check_and_known_error": "This kind missed its lab check for levels, sites and ionisation energies, and passed it for the type of doping. The levels were measured by tunnelling in Mo and W dichalcogenides on substrates, while these sheets are free, and are themselves uncertain by 0.1 to 0.35 eV. With spin–orbit shifts added, HSE06's one-electron levels missed 21 measured depths by 0.30 eV on average (14% of the gap, against a mark of 10%), mostly by being shallower, and ordered 87% of clearly different pairs rightly. Its charge transition levels missed 12 by 0.29 eV (15%), the screened hybrid's by 0.27 (14%), and both ordered only 55% rightly. HSE06 had the measured type of doping in 24 of 26 cases, and the site, shape or spin in 10 of 14, some of them measured on thicker crystals, and two hosts' ionisation energies missed by 3% on average. Before doubtful measurements were set aside those were 25 of 29, 10 of 15 and, for three hosts, 6%. No formation energy was checked against a measurement. In r²SCAN+rVV10, and mostly in Mo and W dichalcogenides, a cell about twice as large moved formation energies and levels by 0.02 eV on average (under 1% of the mean energy or gap), though a shallow carrier's can move by 0.2. In that functional VASP repeated 49 formation energies to 0.02 eV on average (0.7% of their mean size), and 99 levels to under 0.01 eV (0.3% of the gap). In 59 cases from across this kind, a search with three times the starts found an HSE06 state that was over 0.1 eV lower (4% of a typical gap) at 10 of 195 charges, by up to 0.85 eV, though at none in a Mo or W dichalcogenide.", "definitions": "A defect counts as named while its guests stay near their sites and no other atom leaves its own by most of a bond. Other defects of the same atoms, such as swaps, weren't searched in full. Charge transition levels are thermodynamic, between the lowest shapes and spins found at each charge, and include the weakly screened energy of charging a sheet in vacuum. Of the band gaps, only the screened hybrid's and G₀W₀'s have that energy too, so a level just beyond another method's edge (a negative depth) can be inside a free sheet's gap. The screened hybrid's depths can be a few tenths of an eV too large, as its gap is mostly wider than G₀W₀'s and lacks spin–orbit coupling. A substrate or a dielectric would narrow the gap, and make donors and acceptors shallower. A carrier spreads over the cell if its mean weight on the outer half of the atoms is over 60% of that on all. A charge that is only such a carrier isn't counted, and a method that doesn't hold a charge has no value for its levels. A defect that is positive at mid-gap acts as a donor, and one that is negative as an acceptor, while a neutral one may still be a deep trap. There two charges are given where a level lies within 0.1 eV, and a neutral defect's spread carrier counts as given up. The screening length is 2π times the in-plane polarisability. One-electron levels are Kohn–Sham eigenvalues above that method's valence band, aligned by the far atoms with no charge correction. They're among the ten bands on either side of the last filled one, less those that spread over the cell. Without spin or spin–orbit coupling each holds two electrons. HSE06's solid reservoirs have r²SCAN+rVV10's cells, which are scaled to its own minimum unless they hold layers, chains or molecules. In a limit that is rich in one of the host's elements, the monolayer sets the other's, and no further compound is considered. A method in which the monolayer is unstable against its elements has no such limits. Heights count from the bent sheet, and nearest atoms are in Å from the defect's middle, with z along the normal. Moments are Hirshfeld's. A small v is a vacancy.", "notes": ["Si_Ge(+2) fits the model of its charge poorly, so its correction is less sure.", "Si_Ge(-1) is counted, in r²SCAN+rVV10 and the runs that start from it, with another shape. There: One Se lies 0.86 Å outwards and 0.85 Å sideways from a site of Se, with 1 Si at 2.25 Å and 1 Ge at 2.49 Å. From it, that site's other neighbours are 1 Ge at 4.15 Å. One Si lies 1.15 Å inwards and 1.24 Å sideways from a site of Ge, with 3 Se at 2.25 and 2.38 (×2) Å and 1 Ge at 2.44 Å. Those two sites are 2.56 Å apart. The sheet bends by 0.4 Å across the cell.", "Si_Ge(-2) bends or strains the whole cell, so its energy depends on the cell's size.", "Si_Ge(-2) fits the model of its charge poorly, so its correction is less sure.", "At the charge -1 the atoms ended as another defect than HSE06's, or didn't settle, in rev-vdW-DF2, so those values are left out.", "In HSE06 the charge -2 is stable over less than 0.15 eV, which is within the method's error."], "host_values": {"lattice_constants_Å": {"HSE06": [3.798, 4.605], "r²SCAN+rVV10": [3.765, 4.633], "rev-vdW-DF2": [3.96, 4.285]}, "bonds_in_HSE06_Å": {"Ge–Se": [2.52, 2.57]}, "band_gap_eV": {"HSE06": 1.91, "screened hybrid": 2.65, "r²SCAN+rVV10": 1.61, "rev-vdW-DF2": 1.19, "r²SCAN+rVV10 with spin–orbit coupling": 1.57, "G₀W₀ from r²SCAN, on HSE06's structure": 2.65}, "valence_band_from_the_vacuum_eV": {"HSE06": -5.12, "screened hybrid": -5.51, "r²SCAN+rVV10": -4.99, "rev-vdW-DF2": -4.71, "r²SCAN+rVV10 with spin–orbit coupling": -4.97}, "static_screening_length_in_r²SCAN+rVV10_Å": 46.0, "carriers_trapped_by_the_perfect_sheet": {"about": "In the same cells and methods, the sheet with no defect was searched for a pair of holes or of electrons that traps itself, from joined atoms and broken bonds, and in HSE06 for a single carrier, from a few distortions. A positive depth means that they are lower trapped than in the band, and a negative one that the state is metastable. No barrier to trapping was calculated, and none of this was checked against a measurement.", "states": [{"carriers": "an electron", "structure_in_HSE06": "No bond is made or broken. The largest moment is 0.23 μB, on Ge.", "transition": "(0/-1)", "below_the_conduction_band_eV": {"HSE06": -0.34, "screened hybrid": 0.04}}, {"carriers": "two electrons", "structure_in_HSE06": "Of the host's atoms, these have drawn together: Ge–Ge from 3.94 to 2.61 Å, Ge–Se from 3.45 to 2.61 Å and Ge–Se from 3.45 to 2.74 Å. Of the host's atoms, these have drawn apart: Ge–Se from 2.57 to 3.12 Å, Ge–Se from 2.57 to 3.16 Å and Ge–Se from 2.57 to 3.47 Å. The sheet bends by 0.3 Å across the cell.", "transition": "(0/-2)", "below_the_conduction_band_eV": {"HSE06": -0.17, "screened hybrid": 0.22, "r²SCAN+rVV10": -0.33}}]}, "formation_energy_eV_per_formula_unit": {"HSE06": -0.36, "r²SCAN+rVV10": -0.17, "rev-vdW-DF2": -0.29}}, "formation_energy_when_neutral_eV": {"from diamond-structure Si and diamond-structure Ge": {"HSE06": 0.49, "r²SCAN+rVV10": 0.49, "rev-vdW-DF2": 0.54}, "on the two limits": "They are lower bounds, since a guest's own compounds with the host's elements may form first, which can raise them by several eV.", "Ge-rich, with Si from diamond-structure Si": {"HSE06": 0.49, "r²SCAN+rVV10": 0.49, "rev-vdW-DF2": 0.54}, "Se-rich, with Si from diamond-structure Si": {"HSE06": 0.13, "r²SCAN+rVV10": 0.32, "rev-vdW-DF2": 0.25}}, "charge_with_the_Fermi_level_at_mid_gap": {"HSE06": "0", "screened hybrid": "0", "r²SCAN+rVV10": "0"}, "charges_stable_within_the_gap": {"HSE06": [0, -2], "screened hybrid": [1, 0, -2]}, "charge_transition_levels": [{"transition": "(+2/+1)", "from_the_vacuum_eV": {"HSE06": -5.35, "screened hybrid": -5.55, "r²SCAN+rVV10": -5.6, "r²SCAN+rVV10 with spin–orbit coupling": -5.6}, "above_the_valence_band_eV": {"HSE06": -0.23, "screened hybrid": -0.03, "r²SCAN+rVV10": -0.61, "r²SCAN+rVV10 with spin–orbit coupling": -0.63}, "below_the_conduction_band_eV": {"HSE06": 2.14, "screened hybrid": 2.69, "r²SCAN+rVV10": 2.22, "r²SCAN+rVV10 with spin–orbit coupling": 2.2}}, {"transition": "(+1/0)", "from_the_vacuum_eV": {"HSE06": -5.17, "screened hybrid": -5.22, "r²SCAN+rVV10": -5.18, "r²SCAN+rVV10 with spin–orbit coupling": -5.18}, "above_the_valence_band_eV": {"HSE06": -0.06, "screened hybrid": 0.3, "r²SCAN+rVV10": -0.19, "r²SCAN+rVV10 with spin–orbit coupling": -0.21}, "below_the_conduction_band_eV": {"HSE06": 1.96, "screened hybrid": 2.36, "r²SCAN+rVV10": 1.8, "r²SCAN+rVV10 with spin–orbit coupling": 1.77}}, {"transition": "(0/-1)", "caution": "Some of these results are doubtful; see the notes after them.", "from_the_vacuum_eV": {"HSE06": -3.03, "screened hybrid": -3.06, "r²SCAN+rVV10": -3.1, "r²SCAN+rVV10 with spin–orbit coupling": -3.1}, "above_the_valence_band_eV": {"HSE06": 2.08, "screened hybrid": 2.46, "r²SCAN+rVV10": 1.89, "r²SCAN+rVV10 with spin–orbit coupling": 1.87}, "below_the_conduction_band_eV": {"HSE06": -0.18, "screened hybrid": 0.2, "r²SCAN+rVV10": -0.28, "r²SCAN+rVV10 with spin–orbit coupling": -0.3}, "notes_on_the_results": {"caution": ["In HSE06 and the screened hybrid the perfect sheet's own level for trapped electrons is deeper than this one or within 0.2 eV of it, so in this step the defect holds them little better, if at all. At the charge -1, r²SCAN+rVV10 has another shape or spin than HSE06, and rev-vdW-DF2 starts from that. In HSE06 the charge -1 is never the lowest (negative U)."]}}, {"transition": "(-1/-2)", "from_the_vacuum_eV": {"HSE06": -3.52, "screened hybrid": -3.56, "r²SCAN+rVV10": -3.44, "r²SCAN+rVV10 with spin–orbit coupling": -3.44}, "above_the_valence_band_eV": {"HSE06": 1.6, "screened hybrid": 1.95, "r²SCAN+rVV10": 1.55, "r²SCAN+rVV10 with spin–orbit coupling": 1.53}, "below_the_conduction_band_eV": {"HSE06": 0.31, "screened hybrid": 0.7, "r²SCAN+rVV10": 0.06, "r²SCAN+rVV10 with spin–orbit coupling": 0.04}, "notes_on_the_results": {"caution": ["At the charge -1, r²SCAN+rVV10 has another shape or spin than HSE06, and rev-vdW-DF2 starts from that. In HSE06 the charge -1 is never the lowest (negative U)."]}}, {"transition": "(0/-2)", "from_the_vacuum_eV": {"HSE06": -3.27, "screened hybrid": -3.31, "r²SCAN+rVV10": -3.27, "rev-vdW-DF2": -3.18, "r²SCAN+rVV10 with spin–orbit coupling": -3.27}, "above_the_valence_band_eV": {"HSE06": 1.84, "screened hybrid": 2.2, "r²SCAN+rVV10": 1.72, "rev-vdW-DF2": 1.53, "r²SCAN+rVV10 with spin–orbit coupling": 1.7}, "below_the_conduction_band_eV": {"HSE06": 0.07, "screened hybrid": 0.45, "r²SCAN+rVV10": -0.11, "rev-vdW-DF2": -0.34, "r²SCAN+rVV10 with spin–orbit coupling": -0.13}}], "agreement_of_the_methods": "HSE06, r²SCAN+rVV10 and rev-vdW-DF2 agree on the sign of the formation energy from the elements, and span 0.05 eV, or 9% of the largest. HSE06, screened hybrid and r²SCAN+rVV10 agree on its charge at mid-gap. From the vacuum, the 3 functionals' (+2/+1) levels span 0.25 eV, or 13% of HSE06's gap. From the vacuum, the 3 functionals' (+1/0) levels span 0.05 eV, or 3% of HSE06's gap. From the vacuum, the 3 functionals' (0/-1) levels span 0.07 eV, or 4% of HSE06's gap. From the vacuum, the 3 functionals' (-1/-2) levels span 0.12 eV, or 6% of HSE06's gap. From the vacuum, the 4 functionals' (0/-2) levels span 0.13 eV, or 7% of HSE06's gap.", "states": [{"charge": 2, "method": "HSE06", "net_spin_μB": 0, "structure": "One Se lies 0.32 Å outwards and 1.14 Å sideways from a site of Se, with 1 Si at 2.32 Å and 2 Ge at 2.63 and 2.76 Å. From it, that site's other neighbours are 1 Ge at 4.18 Å. One Si lies 0.69 Å inwards and 0.25 Å sideways from a site of Ge, with 4 Se at 2.28, 2.30 (×2) and 2.32 Å. Those two sites are 3.45 Å apart. Of the host's atoms, these have drawn together: Ge–Se from 3.45 to 2.75 Å. The sheet bends by 0.2 Å across the cell.", "Bader_charges_e": ["Se -0.89", "Si +2.15"], "one_electron_levels_in_the_gap_eV": {"HSE06": ["1.44: empty, 61% on Ge, 34% on Se, 5% on Si"], "r²SCAN+rVV10 with spin–orbit coupling": ["1.01 (×2): empty"]}, "charge_correction_eV": 2.26, "nearest_atoms": ["Se -0.10 0.32 1.31", "Si 0.88 -1.57 0.41", "Se 2.72 -2.77 1.09", "Se 1.11 -0.96 -1.77", "Se -0.77 -3.13 0.86", "Ge -0.81 0.71 -1.19", "Ge 1.19 2.75 1.20", "Ge -2.90 3.41 1.06", "Ge -2.79 -1.50 1.11", "Se 3.20 1.28 0.95", "Ge 2.95 -3.84 -1.36", "Ge -0.82 -4.03 -1.59", "Se 1.10 3.44 -1.21", "Se -4.57 1.51 1.03", "Se -2.74 -0.93 -1.34", "Ge 3.18 0.87 -1.54", "Ge 4.98 -1.27 1.08"]}, {"charge": 1, "method": "HSE06", "net_spin_μB": 1, "structure": "One Si lies 0.47 Å inwards and 0.05 Å sideways from a site of Ge, with 3 Se at 2.30 and 2.33 (×2) Å. The sheet bends by 0.2 Å across the cell.", "largest_moments_μB": ["Si 0.44", "Se 0.09", "Se 0.09", "Se 0.09"], "Bader_charges_e": ["Si +1.52"], "one_electron_levels_in_the_gap_eV": {"HSE06": ["0.85: down, empty, 44% on Se, 37% on Si, 19% on Ge"], "r²SCAN+rVV10 with spin–orbit coupling": ["0.42: empty"]}, "charge_correction_eV": 0.57, "nearest_atoms": ["Si 0.00 0.00 0.68", "Se 0.00 0.69 -1.52", "Se -1.80 -1.44 1.01", "Se 1.80 -1.44 1.01", "Se 1.86 2.83 1.03", "Se -1.86 2.84 1.04", "Ge 1.89 -2.26 -1.45", "Ge -1.89 -2.26 -1.45", "Ge 1.97 2.46 -1.44", "Ge -1.97 2.47 -1.44", "Ge -3.83 0.26 1.11", "Ge 3.83 0.26 1.11"], "next_states_found": [{"higher_by_eV": {"HSE06": 0.11}, "net_spin_μB": 1, "structure": "One Se lies 0.48 Å outwards and 1.30 Å sideways from a site of Se, with 1 Si at 2.32 Å and 2 Ge at 2.58 and 2.75 Å. From it, that site's other neighbours are 1 Ge at 3.59 Å. One Si lies 0.68 Å inwards and 0.18 Å sideways from a site of Ge, with 4 Se at 2.25, 2.31 (×2) and 2.33 Å. Those two sites are 3.44 Å apart. Of the host's atoms, these have drawn together: Ge–Ge from 3.94 to 2.74 Å. The sheet bends by 0.2 Å across the cell."}]}, {"charge": 0, "method": "HSE06", "net_spin_μB": 0, "structure": "One Si lies 0.08 Å inwards from a site of Ge, with 3 Se at 2.42 and 2.46 (×2) Å.", "Bader_charges_e": ["Si +1.00"], "one_electron_levels_in_the_gap_eV": {"HSE06": [], "r²SCAN+rVV10 with spin–orbit coupling": []}, "nearest_atoms": ["Si 0.00 0.00 1.18", "Se 0.00 0.61 -1.17", "Se -1.83 -1.64 1.08", "Se 1.83 -1.64 1.08", "Se -1.90 2.90 1.17", "Se 1.90 2.90 1.17", "Ge 3.76 0.06 1.25", "Ge -3.76 0.06 1.25", "Ge 1.89 2.35 -1.29", "Ge -1.89 2.35 -1.29", "Ge 1.89 -2.28 -1.36", "Ge -1.89 -2.28 -1.37"], "next_states_found": [{"higher_by_eV": {"HSE06": 0.1}, "net_spin_μB": 0, "structure": "One Se lies 0.97 Å outwards and 0.88 Å sideways from a site of Se, with 1 Si at 2.24 Å and 1 Ge at 2.50 Å. From it, that site's other neighbours are 1 Ge at 4.19 Å. One Si lies 1.02 Å inwards and 1.33 Å sideways from a site of Ge, with 3 Se at 2.24, 2.37 and 2.39 Å and 1 Ge at 2.54 Å. Those two sites are 2.58 Å apart. The sheet bends by 0.4 Å across the cell."}, {"higher_by_eV": {"HSE06": 0.48}, "net_spin_μB": 0, "structure": "One Ge lies 1.44 Å inwards and 0.80 Å sideways from a site of Ge, with 1 Si at 2.43 Å, 2 Se at 2.51 Å and 2 Ge at 2.75 and 2.85 Å. One Se lies 0.96 Å beyond the sheet's outer plane of atoms, bridging two atoms, with 1 Si at 2.23 Å and 1 Ge at 2.54 Å. One Si lies 0.88 Å inwards and 1.01 Å sideways from a site of Ge, with 3 Se at 2.23, 2.32 and 2.36 Å and 1 Ge at 2.43 Å. A site of Se is empty. The sheet bends by 0.3 Å across the cell."}]}, {"charge": -1, "method": "HSE06", "net_spin_μB": 1, "structure": "One Ge lies 1.03 Å inwards and 0.48 Å sideways from a site of Ge, with 1 Si at 2.40 Å, 1 Se at 2.51 Å and 2 Ge at 2.77 and 2.87 Å. From it, that site's other neighbours are 1 Se at 3.21 Å. One Se lies 1.16 Å outwards and 1.28 Å sideways from a site of Se, with 1 Si at 2.25 Å and 1 Ge at 2.54 Å. One Si lies 0.73 Å inwards and 1.02 Å sideways from a site of Ge, with 3 Se at 2.25 and 2.34 (×2) Å and 1 Ge at 2.40 Å. Of the host's atoms, these have drawn together: Ge–Se from 3.45 to 2.74 Å. The sheet bends by 0.3 Å across the cell.", "largest_moments_μB": ["Ge 0.43", "Ge 0.10", "Se 0.10", "Ge 0.05", "Si 0.05"], "Bader_charges_e": ["Ge +0.20", "Se -0.99", "Si +1.51"], "one_electron_levels_in_the_gap_eV": {"HSE06": ["0.45: up, filled, 57% on Ge, 40% on Se", "1.40: down, empty, 64% on Ge, 31% on Se, 5% on Si"], "r²SCAN+rVV10 with spin–orbit coupling": ["0.97: filled", "1.46: empty"]}, "charge_correction_eV": 0.6, "nearest_atoms": ["Ge 0.57 -1.55 -0.38", "Se 0.47 0.69 2.36", "Si -0.76 0.22 0.55", "Se -1.07 1.87 -1.08", "Se -2.91 -0.55 1.07", "Se -1.22 -2.93 -1.47", "Ge 2.83 1.30 1.61", "Ge 2.42 -3.24 0.80", "Ge -1.08 -3.43 1.02", "Se 2.94 -3.32 -1.63", "Ge -3.09 -1.20 -1.42", "Se 2.60 1.74 -0.84", "Se -2.98 4.14 1.31", "Se 0.83 4.24 1.30", "Se 4.45 -0.77 1.10", "Ge -4.85 1.27 1.29", "Ge 4.58 -1.36 -1.40", "Se 0.73 -5.18 0.95", "Ge 0.86 3.56 -1.11"], "next_states_found": [{"higher_by_eV": {"HSE06": 0.0}, "net_spin_μB": 1, "structure": "One Se lies 0.73 Å outwards and 0.81 Å sideways from a site of Se, with 1 Si at 2.25 Å and 1 Ge at 2.50 Å. From it, that site's other neighbours are 1 Ge at 4.15 Å. One Si lies 1.24 Å inwards and 1.21 Å sideways from a site of Ge, with 3 Se at 2.25 and 2.37 (×2) Å and 1 Ge at 2.45 Å. Those two sites are 2.57 Å apart. Of the host's atoms, these have drawn apart: Ge–Se from 2.57 to 3.17 Å. The sheet bends by 0.4 Å across the cell."}]}, {"charge": -2, "method": "HSE06", "net_spin_μB": 0, "structure": "One Se lies 1.00 Å outwards and 1.09 Å sideways from a site of Se, with 1 Si at 2.26 Å and 1 Ge at 2.53 Å. From it, that site's other neighbours are 1 Ge at 3.78 Å. One Ge lies 0.55 Å inwards and 0.87 Å sideways from a site of Ge, with 2 Se at 2.51 and 2.55 Å and 1 Ge at 2.69 Å. From it, that site's other neighbours are 1 Se at 3.75 Å. One Si lies 0.89 Å inwards and 1.15 Å sideways from a site of Ge, with 3 Se at 2.26 and 2.37 (×2) Å and 1 Ge at 2.43 Å. Of the host's atoms, these have drawn together: Ge–Se from 3.45 to 2.64 Å. Of the host's atoms, these have drawn apart: Ge–Se from 2.57 to 3.07 Å, Ge–Se from 2.57 to 3.11 Å and Ge–Se from 2.57 to 3.24 Å. The sheet bends by 0.3 Å across the cell.", "Bader_charges_e": ["Se -1.01", "Ge +0.50", "Si +1.39"], "one_electron_levels_in_the_gap_eV": {"HSE06": ["0.27: filled, 58% on Ge, 41% on Se"], "r²SCAN+rVV10 with spin–orbit coupling": ["0.33 (×2): filled"]}, "charge_correction_eV": 2.26, "nearest_atoms": ["Se 0.20 0.82 2.15", "Ge 1.74 -2.53 0.57", "Si -1.04 0.42 0.31", "Se -3.23 -0.26 0.89", "Se -1.39 2.26 -1.14", "Ge 0.24 -1.07 -1.12", "Se 2.74 -3.05 -1.67", "Ge 2.53 1.57 1.51", "Se 0.42 -4.70 0.81", "Se 4.43 -5.10 1.06", "Ge -1.25 -2.80 0.68", "Se 4.20 -0.45 1.01", "Ge -3.50 -0.90 -1.60", "Se -3.29 4.47 1.31", "Se 0.54 4.51 1.29", "Se 2.33 2.09 -0.93", "Ge 4.36 -1.09 -1.49", "Ge -5.13 1.57 1.19", "Se -1.63 -2.62 -1.78", "Ge 0.42 -5.37 -1.59", "Ge 6.24 -3.38 1.22", "Ge 4.26 -5.20 -1.40"], "next_states_found": [{"higher_by_eV": {"HSE06": 0.2}, "net_spin_μB": 0, "structure": "One Ge lies 1.09 Å outwards and 0.37 Å sideways from a site of Ge, with 1 Si at 2.48 Å and 2 Se at 2.53 and 2.58 Å. From it, that site's other neighbours are 1 Se at 3.91 Å. One Si lies 0.67 Å inwards and 1.34 Å sideways from a site of Ge, with 2 Se at 2.30 and 2.37 Å and 2 Ge at 2.44 and 2.48 Å. A site of Ge is empty, and around it Se–Se is 3.58, 4.07 and 4.11 Å, against 3.79 Å in the perfect sheet. Those two sites are 3.94 Å apart. Of the host's atoms, these have drawn together: Ge–Se from 3.45 to 2.71 Å. Of the host's atoms, these have drawn apart: Ge–Se from 2.57 to 3.35 Å. The sheet bends by 0.5 Å across the cell."}]}], "lowest_neutral_shapes_of_the_search": [{"method": "r²SCAN+rVV10, roughly, in the small cell", "above_the_lowest_eV": 0.0, "net_spin_μB": 0, "structure": "One Si lies 0.07 Å inwards from a site of Ge, with 3 Se at 2.46 Å."}, {"method": "r²SCAN+rVV10, roughly, in the small cell", "above_the_lowest_eV": 0.19, "net_spin_μB": 0, "structure": "One Se lies 0.99 Å outwards and 0.90 Å sideways from a site of Se, with 1 Si at 2.23 Å and 1 Ge at 2.50 Å. From it, that site's other neighbours are 1 Ge at 4.17 Å. One Si lies 0.29 Å from the sheet's middle plane, in a hollow, with 3 Se at 2.23 and 2.39 (×2) Å and 1 Ge at 2.53 Å. A site of Ge is empty, and around it Se–Se is 3.68 Å, against 3.78 Å in the perfect sheet. Those two sites are 2.57 Å apart. The sheet bends by 0.2 Å across the cell."}, {"method": "r²SCAN+rVV10, roughly, in the small cell", "above_the_lowest_eV": 0.58, "net_spin_μB": 0, "structure": "One Ge lies 1.35 Å inwards and 0.76 Å sideways from a site of Ge, with 1 Si at 2.43 Å, 2 Se at 2.52 Å and 2 Ge at 2.71 and 2.79 Å. One Se lies 0.93 Å beyond the sheet's outer plane of atoms, bridging two atoms, with 1 Si at 2.23 Å and 1 Ge at 2.54 Å. One Si lies 0.91 Å inwards and 1.02 Å sideways from a site of Ge, with 3 Se at 2.23, 2.32 and 2.36 Å and 1 Ge at 2.43 Å. A site of Se is empty. The sheet bends by 0.1 Å across the cell."}, {"method": "r²SCAN+rVV10, roughly, in the small cell", "above_the_lowest_eV": 0.67, "net_spin_μB": 0, "structure": "One Si lies 1.54 Å inwards and 0.95 Å sideways from a site of Ge, with 3 Se at 2.29 and 2.35 (×2) Å and 2 Ge at 2.55 and 2.59 Å. The sheet bends by 0.2 Å across the cell."}], "run_times": ["r²SCAN+rVV10 single point in our DFT code (48 atoms): 20 s on 4 vCPUs (AMD EPYC).", "r²SCAN+rVV10 rough relaxations of the search, up to eight in turn, in our DFT code, 19 runs (48 atoms): 38 to 1,475 s each on 4 vCPUs (AMD EPYC 9755).", "relaxations with a learned potential, and not DFT (48 atoms): 9 s on one shared H100.", "relaxations with the learned potential PET-MAD, and not DFT (48 atoms): 97 s on 16 vCPUs (AMD EPYC).", "r²SCAN+rVV10 single point in our DFT code, 7 runs (100 atoms): 39 to 168 s each on 16 vCPUs (AMD EPYC, AMD EPYC 9755, Intel Xeon 6975P-C).", "r²SCAN+rVV10 relaxation in our DFT code, 13 runs (100 atoms): 121 to 764 s each on 16 vCPUs (AMD EPYC 9755, Intel Xeon 6975P-C).", "HSE06 single point in our DFT code (100 atoms): 10 s on one H200.", "HSE06 relaxation in our DFT code, 19 runs (100 atoms): 13 to 31 s each on one H100.", "HSE06 search for a lower electronic state in our DFT code, 6 runs (100 atoms): 31 to 51 s each on one H100.", "r²SCAN+rVV10 search for a lower electronic state in our DFT code, 6 runs (100 atoms): 235 to 329 s each on 16 vCPUs (AMD EPYC 9755, Intel Xeon 6975P-C).", "screened hybrid single point in our DFT code (100 atoms): 30 s on one H200.", "screened hybrid single point with a search for a lower electronic state in our DFT code, 5 runs (100 atoms): 45 to 102 s each on one H100.", "rev-vdW-DF2 single point in our DFT code (100 atoms): 35 s on 16 vCPUs (AMD EPYC).", "rev-vdW-DF2 relaxation with a search for a lower electronic state in our DFT code, 5 runs (100 atoms): 90 to 601 s each on 16 vCPUs (AMD EPYC 9755, Intel Xeon 6975P-C).", "r²SCAN+rVV10 spin–orbit single point in our DFT code (100 atoms): 13 s on one H200.", "r²SCAN+rVV10 spin–orbit single point with a search for a lower electronic state in our DFT code, 5 runs (100 atoms): 12 to 34 s each on one H100."]}